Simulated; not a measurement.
{"material": "amorphous SiO₂/largely crystalline HfO₂ with an oxide layer of 75% C and 25% La", "family": "dipole layers between amorphous silica and largely crystalline hafnia", "design": {"dopant": "La", "codopant": "C", "share": 75}, "added_cations_1e14_per_cm2": {"C": 5.44, "La": 1.81}, "method": "Learned potentials made this structure. NEP89 quenched the two films, and PET-MAD relaxed them, and then, with every mass set to 25 u, melted the middle of the stack at 5000 K, held it at 3200 K for 4.5 ps, cooled it to 1400 K in 9 ps and then to 100 K, and relaxed it. r²SCAN at 500 eV (PAW, Γ point, dipole correction) then relaxed it for up to 12 steps, towards 0.12 eV/Å. Atoms tagged 0 stayed where the potentials put them, and those tagged 2 moved as one body. The undoped stacks' and crystalline oxides' values were calculated beforehand in the DFT code, with the same PAW files. A threshold shift is the vacuum step of a blank, which is the same stack with a layer of HfO₂, less this stack's. In trials with C alone, no chain of bonds joined the silica to the hafnia in 12 of 16 cells. The shift of such a cell is that of two separate faces with the oxide between them, and not of a bonded gate stack. About half of the carbon was free CO₂.", "check_against_measurements": "This method missed its check: for six elements, differences between mean shifts were 0.32 V off, where 0.25 was allowed and predicting no change gives 0.44. That supports a large change's direction, and not its size. The other quantities are unchecked.", "limits": "There is no silicon channel, gate metal or fixed charge, and the layer was put at the interface by hand. The potentials have no explicit long-range electrostatics. PET-MAD's energies favour large dipoles more than r²SCAN's do, so it probably exaggerates differences between layers. The slab's free faces can set its gap. The melt's height is fixed by an assumed volume for each oxide, which the added thickness mostly repeats.", "note": "This is one small glass. Its step scatters from glass to glass by 0.6 to 1.2 V, depending on the layer, so only the mean of many is a prediction. A state's shares are as the DFT code divides it among the atoms, and another division would give other shares.", "zero_of_the_shifts": "The blank only adds HfO₂ to HfO₂, which should shift nothing, yet its vacuum step lies 0.26 ± 0.05 V from that of the stack with no layer, for an unknown cause. So the zero of these shifts is unsure by about that much, and those from the blank were mostly more negative than the measured ones.", "r2SCAN": {"vacuum_step_hafnia_less_silica_eV": -0.306, "slab_gap_eV": 4.196, "highest_filled_state_shares": {"Si": 0.0, "O": 0.95, "Hf": 0.05, "C": 0.0, "La": 0.0}, "lowest_empty_state_shares": {"Si": 0.04, "O": 0.37, "Hf": 0.13, "C": 0.05, "La": 0.41}, "threshold_shift_V": -0.961, "largest_force_left_eV_per_angstrom": 0.698, "dopants": {"C": {"effective_coordination_number": 2.24, "oxygen_bond_angstrom": 1.199, "share_of_its_oxygens_on_Si": 0.07, "share_of_its_oxygens_on_Hf": 0.14}, "La": {"effective_coordination_number": 4.29, "oxygen_bond_angstrom": 2.35, "share_of_its_oxygens_on_Si": 0.3, "share_of_its_oxygens_on_Hf": 0.3}}, "Si_O_Si_bridges": 46, "oxygens_on_one_Si": 4, "O_O_bonds": 0}, "structure_from_the_learned_potentials": {"cell_angstrom": [10.5, 10.5, 30.0], "elements": "Si O Si O O O O O O Si O O Si O O O Si O O O Si O O O Si O O O O O Si O Si Si Si Si Si Si O O O O O Si Si O O O Si O O Si O Si Si O O Si O Si O O O O Si O O O O O Si O O O O Hf O O O O Hf O O Hf O Hf Hf O O O O O Hf O Hf O Hf O Hf Hf Hf O Hf O Hf O Hf O Hf O O Hf O O Hf O Hf O O O O O O Hf Hf Hf Hf O O O O Hf O O O O O O O O O Hf O O O C O O O C O O O O O C O La O O O C La C O O C", "tags": "11010110011110111000000011111010111100011100100100101001100110111001000112222112122212121111211211121212221122211211221112111221122222221111221211111111111111111111111", "positions_angstrom": [[9.074, 2.448, 10.973], [8.673, 2.056, 12.523], [9.562, 9.841, 6.418], [10.3, 6.653, 11.256], [8.583, 8.67, 5.81], [10.072, 1.292, 10.446], [1.534, 1.573, 11.962], [3.155, 3.699, 7.973], [9.185, 4.072, 5.713], [3.294, 5.504, 11.422], [1.889, 0.076, 9.802], [0.321, 9.444, 11.53], [7.948, 7.87, 9.549], [2.905, 9.26, 7.706], [3.84, 8.832, 10.248], [3.794, 2.474, 11.202], [2.556, 9.169, 9.299], [1.441, 1.63, 7.408], [7.373, 2.01, 5.892], [2.531, 6.176, 7.423], [7.741, 3.559, 6.344], [5.068, 5.57, 7.702], [2.299, 7.861, 5.482], [6.284, 1.317, 8.164], [0.819, 0.413, 10.98], [1.515, 2.969, 9.746], [9.458, 8.445, 9.519], [4.766, 4.866, 11.882], [6.654, 0.136, 12.533], [8.574, 0.166, 7.435], [6.823, 9.019, 12.188], [7.752, 3.458, 8.0], [3.8, 8.459, 11.85], [6.821, 2.602, 8.992], [5.132, 3.391, 11.242], [7.174, 1.635, 12.919], [7.122, 0.737, 6.908], [2.515, 6.272, 5.805], [0.587, 4.054, 7.428], [3.137, 9.589, 12.743], [6.116, 2.679, 12.268], [3.393, 5.583, 9.819], [2.121, 0.061, 5.504], [1.067, 1.28, 5.84], [9.015, 5.586, 11.173], [4.037, 5.784, 5.328], [10.129, 0.573, 5.505], [1.497, 7.985, 9.674], [3.575, 5.255, 8.257], [0.416, 9.106, 6.93], [5.677, 3.492, 9.727], [7.108, 8.424, 6.509], [9.482, 4.02, 10.777], [5.492, 5.781, 6.142], [1.964, 9.177, 6.379], [7.146, 8.808, 10.611], [5.352, 8.256, 12.372], [1.657, 3.068, 8.145], [7.347, 8.009, 8.068], [2.214, 2.855, 11.19], [8.045, 6.3, 10.027], [6.373, 9.893, 6.349], [3.132, 6.956, 12.069], [2.18, 4.366, 11.855], [0.144, 8.094, 10.556], [0.985, 2.749, 5.13], [1.237, 5.369, 5.257], [7.73, 2.066, 10.183], [6.233, 7.219, 5.876], [6.572, 4.59, 5.816], [0.334, 4.105, 5.828], [9.05, 1.632, 19.15], [0.544, 4.436, 20.446], [2.32, 8.213, 23.049], [0.557, 3.279, 24.864], [4.069, 7.099, 23.336], [5.815, 5.692, 22.85], [9.499, 9.33, 19.16], [4.139, 1.606, 21.231], [7.573, 0.472, 24.801], [5.758, 0.085, 20.702], [4.065, 3.283, 24.862], [0.564, 0.47, 24.807], [4.063, 1.848, 23.338], [8.386, 4.032, 17.516], [0.569, 7.096, 23.342], [9.4, 0.349, 20.642], [7.561, 3.282, 24.86], [7.497, 9.583, 20.668], [7.576, 6.814, 21.158], [0.599, 9.576, 21.064], [3.922, 7.78, 17.297], [9.312, 4.432, 24.437], [4.103, 6.826, 21.179], [5.851, 5.548, 20.608], [2.308, 0.436, 22.852], [9.416, 5.504, 20.79], [5.348, 7.094, 15.794], [4.211, 2.712, 19.585], [2.311, 4.431, 24.437], [2.236, 0.363, 20.658], [5.813, 2.964, 23.042], [7.805, 8.07, 19.328], [4.062, 5.723, 24.804], [0.559, 1.846, 23.335], [4.076, 8.531, 24.864], [3.909, 8.089, 19.53], [9.789, 10.441, 14.37], [5.814, 4.433, 24.431], [7.569, 8.532, 24.862], [5.82, 8.216, 23.041], [7.482, 2.698, 19.535], [7.799, 4.329, 20.652], [9.312, 5.692, 22.856], [0.604, 8.192, 19.648], [5.839, 1.503, 19.212], [9.322, 9.684, 24.433], [9.323, 8.214, 23.049], [4.006, 9.561, 20.974], [7.496, 1.598, 21.225], [5.309, 10.121, 15.532], [0.574, 8.529, 24.87], [9.418, 6.765, 19.212], [5.72, 8.878, 16.947], [2.177, 5.474, 20.789], [7.564, 1.848, 23.331], [5.822, 9.681, 24.432], [5.811, 4.046, 19.15], [5.355, 9.48, 18.836], [5.817, 0.439, 22.85], [7.56, 5.724, 24.809], [7.569, 7.099, 23.336], [4.066, 0.472, 24.806], [2.31, 2.96, 23.052], [9.318, 0.439, 22.846], [2.306, 5.688, 22.854], [5.84, 6.977, 19.238], [6.682, 4.074, 14.961], [0.548, 6.905, 21.275], [0.602, 1.413, 17.071], [0.563, 5.721, 24.814], [2.321, 9.681, 24.438], [3.823, 4.344, 20.655], [9.311, 2.966, 23.044], [2.228, 9.341, 19.15], [4.157, 6.827, 16.368], [1.977, 2.591, 14.577], [7.718, 8.237, 13.227], [2.234, 6.776, 19.292], [6.076, 2.994, 14.854], [10.299, 8.214, 14.769], [2.588, 0.436, 16.383], [4.856, 2.797, 15.009], [2.634, 1.679, 19.106], [0.568, 1.526, 21.208], [10.026, 9.317, 14.556], [6.835, 1.868, 14.512], [6.627, 6.268, 13.788], [8.508, 5.788, 16.011], [8.194, 5.426, 12.52], [3.43, 5.925, 16.065], [8.434, 4.903, 16.748], [4.039, 0.631, 14.172], [1.013, 3.241, 14.506], [0.054, 3.874, 14.443], [7.526, 8.386, 17.383], [1.6, 0.934, 16.77]]}, "structure_after_r2SCAN": {"cell_angstrom": [10.5, 10.5, 30.0], "elements": "Si O Si O O O O O O Si O O Si O O O Si O O O Si O O O Si O O O O O Si O Si Si Si Si Si Si O O O O O Si Si O O O Si O O Si O Si Si O O Si O Si O O O O Si O O O O O Si O O O O Hf O O O O Hf O O Hf O Hf Hf O O O O O Hf O Hf O Hf O Hf Hf Hf O Hf O Hf O Hf O Hf O O Hf O O Hf O Hf O O O O O O Hf Hf Hf Hf O O O O Hf O O O O O O O O O Hf O O O C O O O C O O O O O C O La O O O C La C O O C", "tags": "11010110011110111000000011111010111100011100100100101001100110111001000112222112122212121111211211121212221122211211221112111221122222221111221211111111111111111111111", "positions_angstrom": [[9.116, 2.448, 10.966], [8.747, 2.058, 12.517], [9.562, 9.841, 6.418], [10.308, 6.661, 11.265], [8.583, 8.67, 5.81], [10.129, 1.304, 10.426], [1.549, 1.563, 11.99], [3.155, 3.699, 7.973], [9.185, 4.072, 5.713], [3.345, 5.484, 11.417], [1.945, 0.065, 9.827], [0.289, 9.439, 11.491], [7.971, 7.839, 9.546], [2.905, 9.26, 7.706], [3.911, 8.777, 10.172], [3.822, 2.411, 11.289], [2.593, 9.153, 9.302], [1.441, 1.63, 7.408], [7.373, 2.01, 5.892], [2.531, 6.176, 7.423], [7.741, 3.559, 6.344], [5.068, 5.57, 7.702], [2.299, 7.861, 5.482], [6.284, 1.317, 8.164], [0.846, 0.395, 10.979], [1.559, 2.937, 9.746], [9.492, 8.384, 9.453], [4.782, 4.818, 11.845], [6.756, 0.149, 12.497], [8.574, 0.166, 7.435], [6.845, 9.026, 12.184], [7.752, 3.458, 8.0], [3.841, 8.437, 11.788], [6.84, 2.586, 9.002], [5.169, 3.348, 11.278], [7.248, 1.622, 12.933], [7.122, 0.737, 6.908], [2.515, 6.272, 5.805], [0.587, 4.054, 7.428], [3.019, 9.558, 12.56], [6.183, 2.668, 12.291], [3.397, 5.578, 9.808], [2.121, 0.061, 5.504], [1.067, 1.28, 5.84], [9.028, 5.586, 11.199], [4.037, 5.784, 5.328], [10.129, 0.573, 5.505], [1.525, 7.984, 9.679], [3.575, 5.255, 8.257], [0.416, 9.106, 6.93], [5.668, 3.423, 9.741], [7.108, 8.424, 6.509], [9.505, 4.025, 10.772], [5.492, 5.781, 6.142], [1.964, 9.177, 6.379], [7.216, 8.788, 10.618], [5.358, 8.366, 12.351], [1.657, 3.068, 8.145], [7.347, 8.009, 8.068], [2.247, 2.837, 11.194], [8.06, 6.272, 10.034], [6.373, 9.893, 6.349], [3.174, 6.945, 12.03], [2.21, 4.349, 11.829], [0.154, 8.079, 10.533], [0.985, 2.749, 5.13], [1.237, 5.369, 5.257], [7.782, 2.057, 10.165], [6.233, 7.219, 5.876], [6.572, 4.59, 5.816], [0.334, 4.105, 5.828], [8.382, 0.897, 18.446], [-0.077, 3.806, 19.735], [1.699, 7.558, 22.364], [-0.064, 2.624, 24.179], [3.448, 6.444, 22.651], [5.193, 5.037, 22.165], [8.823, 8.641, 18.464], [3.517, 0.958, 20.541], [6.952, -0.183, 24.116], [5.179, -0.566, 20.064], [3.444, 2.628, 24.178], [-0.058, -0.185, 24.122], [3.441, 1.193, 22.653], [8.354, 3.48, 17.356], [-0.052, 6.441, 22.658], [8.777, -0.334, 19.962], [6.94, 2.627, 24.175], [6.916, 8.906, 20.074], [6.937, 6.176, 20.451], [-0.028, 8.91, 20.343], [3.388, 7.323, 16.593], [8.69, 3.777, 23.752], [3.467, 6.176, 20.486], [5.224, 4.847, 19.927], [1.686, -0.22, 22.168], [8.784, 4.849, 20.107], [4.753, 6.819, 14.978], [3.601, 2.037, 18.886], [1.69, 3.776, 23.753], [1.611, -0.292, 19.965], [5.192, 2.308, 22.358], [7.103, 7.424, 18.681], [3.44, 5.068, 24.119], [-0.062, 1.19, 22.65], [3.454, 7.876, 24.179], [3.305, 7.416, 18.848], [9.739, 10.075, 14.3], [5.193, 3.778, 23.747], [6.947, 7.877, 24.177], [5.198, 7.56, 22.356], [6.869, 2.026, 18.885], [7.17, 3.663, 20.018], [8.691, 5.037, 22.172], [-0.031, 7.542, 18.927], [5.228, 0.81, 18.538], [8.701, 9.029, 23.748], [8.701, 7.558, 22.364], [3.415, 8.913, 20.236], [6.871, 0.941, 20.548], [4.909, 9.975, 15.178], [-0.048, 7.873, 24.185], [8.741, 6.108, 18.531], [5.156, 8.473, 16.3], [1.554, 4.832, 20.101], [6.943, 1.193, 22.646], [5.2, 9.026, 23.748], [5.226, 3.35, 18.479], [5.006, 8.72, 18.261], [5.195, -0.216, 22.165], [6.939, 5.069, 24.125], [6.948, 6.444, 22.652], [3.444, -0.183, 24.121], [1.689, 2.305, 22.367], [8.696, -0.217, 22.161], [1.684, 5.032, 22.169], [5.195, 6.232, 18.535], [6.588, 4.034, 15.135], [-0.076, 6.26, 20.569], [-0.003, 1.532, 16.432], [-0.058, 5.066, 24.13], [1.699, 9.026, 23.753], [3.201, 3.695, 19.924], [8.69, 2.311, 22.359], [1.622, 8.682, 18.464], [3.669, 6.408, 15.628], [2.093, 2.947, 14.569], [7.748, 8.286, 13.246], [1.625, 6.129, 18.583], [6.136, 2.897, 14.889], [9.98, 7.819, 14.819], [1.82, 0.269, 15.708], [4.941, 2.544, 14.942], [2.025, 1.008, 18.405], [-0.049, 0.861, 20.51], [9.828, 8.939, 14.533], [7.043, 1.91, 14.536], [7.17, 6.344, 14.29], [8.941, 5.216, 15.929], [8.245, 5.413, 12.565], [3.043, 5.41, 15.401], [8.618, 4.361, 16.648], [3.689, 0.715, 13.9], [1.306, 3.785, 14.37], [0.486, 4.566, 14.164], [6.906, 7.625, 16.558], [0.918, 0.902, 16.131]]}, "run_times": ["melt and quench of 2 cells with the learned potential PET-MAD, 64 runs (167 atoms): 2,798 to 6,594 s each on 4 vCPUs (AMD EPYC, Intel Xeon).", "r²SCAN relaxation, 121 runs (167 atoms): 194 to 1,022 s each on 16 vCPUs (AMD EPYC, Intel Xeon).", "HSE06 single point, 4 runs (167 atoms): 457 to 934 s each on 16 vCPUs (AMD EPYC, Intel Xeon)."]}